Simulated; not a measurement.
{"formula": "BiCoF5", "space_group": "C2/c", "property": "relaxed structure and formation energy", "method": {"name": "r²SCAN+U (U = 2.3 eV on Co)", "program": "dft", "known_error": "On oxides and halides with a U in our tests, it missed measured formation enthalpies by 0.03 eV per atom and volumes by 1% on average. Its competing phases and elements may have used any of our builds. Put on one zero, their energies agreed within 0.13 meV per atom in nine of ten, but about one magnetic run in fifty ended in another state."}, "notes": ["A learned potential took the relaxation's first steps, and DFT finished it. No distortion of lower symmetry was looked for, except any that an order of spins or orbitals brings, so the crystal may be unstable against one.", "The values with spin–orbit coupling rest on a further run, with no atom moved and the spins started along c. All the others leave it out. In our tests on four compounds of Pb, formation energies lay 0.12 eV per atom below measured enthalpies on average without the coupling, and 0.03 below with it.", "The hull is built from a list of measured and predicted phases of these elements, in the same method. Most of those were relaxed by a learned potential and then loosely by DFT, which in a few left the potential's cell as it was.", "The energies of the metals with a U, and of O₂, F₂ and Cl₂, each have a shift that is fitted to measured formation enthalpies.", "In our tests on fluorides of Cr and Co, the method favoured the metal's higher valence by about 0.2 eV per metal atom, which bears on the energy above the hull.", "A label such as F1 counts that element's sites, in the structure's order.", "The formation energy is relative to rhombohedral Bi, Co's fitted energy and F₂'s fitted energy.", "Our list of phases has no other structure of this formula, so none was compared.", "In our tests on five chlorides and bromides, the gap in r²SCAN with a U was up to 1.5 eV too narrow. We have tested no fluoride, whose gap may be several eV too narrow.", "With spin–orbit coupling a gap in r²SCAN+U is usually too narrow, so it needn't be nearer the real one than the gap without.", "r²SCAN+U can choose the wrong magnetic order, or give one to a crystal that really has none."], "caution": "Some of these results are doubtful; see the notes after them.", "values": {"formation_energy_eV_per_atom": -2.45, "energy_above_hull_meV_per_atom": 65, "band_gap_eV": 3.91, "gap_is_direct": false, "least_direct_gap_eV": 3.95, "density_g_per_cm3": 5.51, "volume_Å3_per_atom": 15.63, "magnetic_order": "antiferromagnetic", "kind_of_order_is_decided_in_this_method": true, "net_moment_μB_per_formula_unit": 0.0, "formation_energy_with_spin_orbit_eV_per_atom": -2.362, "band_gap_with_spin_orbit_eV": 3.29, "dimensions_of_bonding": 3, "is_polar": false, "nearest_neighbours_Å": {"Co–F": 1.98, "Bi–F": 2.22}, "neighbours": {"Bi": "7 F at 2.22 to 2.43 Å [distorted BiF₇ pentagonal bipyramid]", "Co": "6 F (2 at 1.98, 2 at 2.05 and 2 at 2.10 Å) [CoF₆ octahedron, angles 79 to 101°]", "F1": "2 Co at 2.05 Å (142° apart) and 1 Bi at 2.35 Å", "F2": "1 Co at 2.10 Å and 2 Bi at 2.33 and 2.43 Å", "F3": "1 Co at 1.98 Å and 1 Bi at 2.22 Å (Co–F–Bi 177°)"}, "shortest_distances_of_other_pairs_Å": {"Bi–Co": 3.58, "Co–Co": 3.87, "Bi–Bi": 3.94}, "lowest_mixture_of_other_formulas": [{"formula": "BiF3", "space_group": "Pnma", "share_of_atoms": 0.571, "formation_energy_eV_per_atom": -2.628, "structure_is_from": "the Materials Project"}, {"formula": "CoF2", "space_group": "P4_2/mnm", "share_of_atoms": 0.429, "formation_energy_eV_per_atom": -2.363, "structure_is_from": "the Materials Project"}], "energy_above_that_mixture_meV_per_atom": 65}, "structure": {"cell": {"a": 9.206, "b": 6.757, "c": 7.74, "beta": 114.67}, "sites": [["Bi", "4e", 0, 0.4462, 0.25], ["Co", "4a", 0, 0, 0], ["F", "4e", 0, 0.0985, 0.25], ["F", "8f", 0.0083, 0.307, 0.9645], ["F", "8f", 0.2361, 0.0186, 0.6228]], "relaxed_in": "r²SCAN+U (U = 2.3 eV on Co)", "before_relaxation": {"source": "a calculated one from the Alexandria database", "space_group": "C2/c", "cell": {"a": 9.279, "b": 6.824, "c": 7.807, "beta": 114.69}, "sites": [["Bi", "4e", 0, 0.446, 0.25], ["Co", "4a", 0, 0, 0], ["F", "4e", 0, 0.0999, 0.25], ["F", "8f", 0.009, 0.3076, 0.9658], ["F", "8f", 0.2357, 0.0208, 0.6223]]}}, "notes_on_the_results": {"notes": ["Through its 7 F, Bi shares edges with 2 Bi and 2 Co, and corners with 4 Co. Through its 6 F, Co shares edges with 2 Bi, and corners with 4 Bi and 2 Co (Co–F–Co 142°).", "Occupations of the d shells' natural orbitals, out of 1 for each spin, with U = 2.3 eV on Co: Co, majority 1.00 × 3, 0.99 × 2 and minority 1.00 × 2, 0.10, 0.07, 0.03.", "The electrons with a U may settle in several states, and this is the lowest that a search found in this cell.", "The least direct gap lies at the zone-boundary point k = (0.5, 0.5, 0). Here k is in the reciprocal axes of the conventional cell."]}, "run_times": {"relaxation_and_ground_state": ["The learned potential PET-OMat, first guess at the structure, which DFT may not use (14 atoms): 9 s on 4 vCPUs (AMD EPYC).", "r²SCAN+U single point, 10 runs (14 atoms): from 9 s (48 k-points, light settings) to 24 s (4×4×4 k-mesh, spin-polarised, light settings) on 4 vCPUs (AMD EPYC), summing to 2.7 min.", "r²SCAN+U single point, 8 runs (spin-polarised): from 9 s (28 atoms, 24 k-points, light settings) to 25 s (14 atoms, 192 k-points) on 16 vCPUs, summing to 2.0 min.", "r²SCAN+U search for the lowest filling of the orbitals, 2 runs (14 atoms, 15 k-points, spin-polarised, light settings): 16 s to 4.1 min each on 4 vCPUs (AMD EPYC).", "r²SCAN+U relaxation (14 atoms, 48 k-points, spin-polarised, 4 steps): 13 s on 16 vCPUs (AMD EPYC).", "r²SCAN+U single point with band energies, 2 runs (14 atoms, 192 k-points, spin-polarised): 29 s (bands at 48 k-points) and 37 s (bands at 171 k-points) on 16 vCPUs (AMD EPYC).", "r²SCAN+U single point with band energies (14 atoms, 32 k-points, bands at 12 k-points, spin-polarised): 20 s on 4 vCPUs (AMD EPYC).", "r²SCAN+U+SOC single point with band energies, 2 runs (14 atoms, 32 k-points): 50 s (bands at 12 k-points) and 1.9 min (with a search for the band edges over many further k-points) on 16 vCPUs (AMD EPYC).", "Together these used 2.1 vCPU-hours."]}}